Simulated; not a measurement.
{"formula": "Y3Mg3Rh2Au", "space_group": "P-62m", "property": "electric field gradients and quadrupole couplings", "method": {"name": "r²SCAN", "program": "dft", "known_error": "These runs use's own PAW data, which differ from the ground state's."}, "notes": ["The gradients are for atoms at rest. Vzz is the tensor's principal value of largest size. A coupling is the size of eQVzz/h, for the isotope's tabulated quadrupole moment Q (Stone, IAEA, INDC(NDS)-0833, 2021).", "Spin–orbit coupling is left out, which can move the gradients at and beside Au. In our tests it moved some heavy elements' by next to nothing, and Bi's in Bi₂Se₃ by over half."], "caution": "Some of these results are doubtful; see the notes after them.", "structure": {"cell": {"a": 7.406, "c": 4.021}, "sites": [["Y", "3f", 0.4166, 0, 0], ["Mg", "3g", 0.7484, 0, 0.5], ["Rh", "2d", "1/3", "2/3", 0.5], ["Au", "1a", 0, 0, 0]], "relaxed_in": "r²SCAN", "starting_structure": "a calculated one from the Open Quantum Materials Database"}, "values": {"sites": {"Y": {"Vzz_1e21_V_per_m2": 2.81, "asymmetry": 0.72}, "Mg": {"Vzz_1e21_V_per_m2": -0.48, "asymmetry": 0.55, "isotope": "25Mg", "quadrupole_coupling_size_MHz": 2.31, "highest_NQR_line_MHz": 0.658}, "Rh": {"Vzz_1e21_V_per_m2": 6.32, "asymmetry": 0.0}, "Au": {"Vzz_1e21_V_per_m2": 13.5, "asymmetry": 0.0, "Vzz_axis": "along c", "isotope": "197Au", "quadrupole_coupling_size_MHz": 178, "highest_NQR_line_MHz": 89.1}}}, "ground_state": {"method": "r²SCAN", "program": "dft", "energy_above_hull_meV_per_atom": 15, "magnetic_order": "none"}, "notes_on_the_results": {"notes": ["At Au, a coarser mesh of k-points changes the gradient by 11%.", "By Löwdin's projections in the DFT code, Au's d orbitals hold 9.73 electrons, and dxy + dx²−y² − (dxz + dyz)/2 − dz² is −0.04, with z along the axis of Vzz. These counts move charge from anions to cations, so they compare only between sites with like neighbours, and to about 0.03 electron. A positive imbalance makes Vzz more positive, but uneven p orbitals, which aren't counted, often outweigh it.", "The gradient at Au is less sure than the known error says. Those of linear gold(I) were 11 to 38% too small, and those of square-planar gold(III) up to 1.9 mm/s off, most of all where the measured one is near zero.", "At Y, Mg and Rh, a coarser mesh of k-points may change the gradient by up to a quarter, or by 0.04 × 10²¹ V/m² where it is small."]}, "run_times": {"this_property": ["r²SCAN single point with electric field gradients (9 atoms, 2,420 k-points): 2.7 min on 4 vCPUs (Intel Xeon).", "r²SCAN single point with electric field gradients on a coarser k-mesh as a check (9 atoms, 1,296 k-points): 42 s on 4 vCPUs (AMD EPYC).", "r²SCAN single point (9 atoms, 588 k-points): 27 s on 4 vCPUs (AMD EPYC).", "Together these used 15 vCPU-minutes."]}}